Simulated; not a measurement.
{"formula": "Sr4MgNb3O12", "space_group": "Im-3m", "property": "Bader charges", "method": {"name": "r²SCAN, with Bader's analysis of the density", "program": "our DFT code", "known_error": "In our tests on over 100 crystals, our DFT code's and VASP's mean charges of an element differed by 0.01 e in the median, and by about 0.3 e at most, in perchlorates, where our DFT code's match a calculation with all the electrons."}, "notes": ["A Bader charge is not an oxidation state: in a salt it's usually smaller, and in an alloy it also counts how the atoms share the space.", "Our own script averages the atoms' charges, and gives any maximum of the density on a bond between two like atoms of a non-metal or metalloid to those atoms.", "Electrons between the atoms, as in an electride, count as an atom's unless the density has a maximum there."], "caution": "The crystal's structure or ground state is in some doubt; see the notes after the results.", "values": {"mean_charges_e": {"Sr": 1.64, "Mg": 1.76, "Nb": 2.73, "O": -1.38}, "mean_basin_volumes_Å3": {"Sr": 16.5, "Mg": 4.5, "Nb": 8.9, "O": 13.5}}, "structure": {"cell": {"a": 8.034}, "sites": [["Sr", "8c", 0.25, 0.25, 0.25], ["Mg", "2a", 0, 0, 0], ["Nb", "6b", 0, 0.5, 0.5], ["O", "12d", 0.25, 0, 0.5], ["O", "12e", 0.2572, 0, 0]], "relaxed_in": "r²SCAN", "starting_structure": "a calculated one from the Alexandria database"}, "ground_state": {"method": "r²SCAN", "program": "our DFT code", "energy_above_hull_meV_per_atom": 37, "magnetic_order": "none"}, "notes_on_the_results": {"notes": ["The remaining notes are on the crystal's structure and ground state.", "The ground state's Fermi level lies about 0.3 eV above a gap of about 3.1 eV, with 1 electron between them for every 20 atoms. A functional without exact exchange, or a high symmetry, can spread out a carrier that the real crystal traps."]}, "run_times": {"this_property": ["Our DFT code, r²SCAN single point with Bader charges (20 atoms, 7×7×7 k-mesh): 20 s on 4 vCPUs (AMD EPYC)."]}}